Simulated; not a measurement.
{"formula": "Sr7O(BO3)4", "space_group": "C2/c", "property": "relaxed structure and formation energy", "method": {"name": "r²SCAN", "program": "dft", "known_error": "On oxides and halides in our tests, it missed measured formation enthalpies by 0.07 eV per atom and volumes by 1% on average. Its competing phases and elements may have used any of our builds. Put on one zero, their energies agreed within 0.13 meV per atom in nine of ten, but about one magnetic run in fifty ended in another state."}, "notes": ["A learned potential took the relaxation's first steps, and DFT finished it. No distortion of lower symmetry was looked for, except any that an order of spins or orbitals brings, so the crystal may be unstable against one.", "The hull is built from a list of measured and predicted phases of these elements, in the same method. Most of those were relaxed by a learned potential and then loosely by DFT, which in a few left the potential's cell as it was.", "A label such as Sr1 counts that element's sites, in the structure's order.", "The formation energy is relative to fcc Sr (ferromagnetic in r²SCAN, unlike the real metal; the moments lower that metal by about 8 meV per Sr atom), α-rhombohedral B and O₂ molecules.", "Our list of phases has no other structure of this formula, so none was compared.", "The gap in r²SCAN is typically 20 to 30% too narrow, by our tests."], "structure": {"cell": {"a": 8.335, "b": 19.047, "c": 8.303, "beta": 90.15}, "sites": [["Sr", "4e", 0, 0.0028, 0.25], ["Sr", "4e", 0, 0.1732, 0.25], ["Sr", "4e", 0, 0.4823, 0.25], ["Sr", "8f", 0.1044, 0.3258, 0.97], ["Sr", "8f", 0.2225, 0.1784, 0.6453], ["B", "8f", 0.0987, 0.1186, 0.9346], ["B", "8f", 0.1826, 0.3884, 0.6484], ["O", "4e", 0, 0.2986, 0.25], ["O", "8f", 0.0324, 0.0859, 0.5037], ["O", "8f", 0.0986, 0.4201, 0.526], ["O", "8f", 0.1034, 0.1929, 0.9457], ["O", "8f", 0.1933, 0.3133, 0.6465], ["O", "8f", 0.2189, 0.0863, 0.8498], ["O", "8f", 0.2413, 0.4214, 0.781]], "relaxed_in": "r²SCAN", "before_relaxation": {"source": "a calculated one from the Open Quantum Materials Database", "space_group": "C2/c", "cell": {"a": 8.31, "b": 19.022, "c": 8.279, "beta": 90.14}, "sites": [["Sr", "4e", 0, 0.0028, 0.25], ["Sr", "4e", 0, 0.1736, 0.25], ["Sr", "4e", 0, 0.4817, 0.25], ["Sr", "8f", 0.1043, 0.3256, 0.9692], ["Sr", "8f", 0.2213, 0.1784, 0.6454], ["B", "8f", 0.0991, 0.1182, 0.9352], ["B", "8f", 0.1829, 0.3887, 0.6482], ["O", "4e", 0, 0.2989, 0.25], ["O", "8f", 0.0336, 0.0852, 0.5032], ["O", "8f", 0.0989, 0.4206, 0.5244], ["O", "8f", 0.103, 0.1931, 0.9452], ["O", "8f", 0.193, 0.3129, 0.647], ["O", "8f", 0.2207, 0.0856, 0.8501], ["O", "8f", 0.2413, 0.4219, 0.7824]]}}, "values": {"formation_energy_eV_per_atom": -3.038, "energy_above_hull_meV_per_atom": 49, "cohesive_energy_eV_per_atom": 6.13, "band_gap_eV": 4.69, "gap_is_direct": true, "least_direct_gap_eV": 4.69, "density_g_per_cm3": 4.36, "volume_Å3_per_atom": 13.73, "magnetic_order": "none", "dimensions_of_bonding": 3, "is_polar": false, "nearest_neighbours_Å": {"B–O": 1.36, "Sr–O": 2.39}, "neighbours": {"Sr1, Sr4 and Sr5": "8 O at 2.44 to 2.83 Å", "Sr2": "9 O (1 at 2.39 and 8 at 2.70 to 2.82 Å)", "Sr3": "8 O at 2.71 to 2.81 Å [1 more O at 3.50 Å]", "B1 and B2": "3 O at 1.36 to 1.43 Å", "O1": "5 Sr (1 at 2.39, 2 at 2.51 and 2 at 2.54 Å)", "O2, O3, O6 and O7": "1 B at 1.36 to 1.37 Å and 4 Sr at 2.44 to 2.82 Å", "O4 and O5": "1 B at 1.42 to 1.43 Å and 5 Sr at 2.53 to 2.83 Å"}, "shortest_distances_of_other_pairs_Å": {"Sr–B": 2.8, "Sr–Sr": 3.25}, "lowest_mixture_of_other_formulas": [{"formula": "Sr3(BO3)2", "space_group": "R-3c", "share_of_atoms": 0.917, "formation_energy_eV_per_atom": -3.097, "structure_is_from": "the Materials Project"}, {"formula": "SrO", "space_group": "Fm-3m", "share_of_atoms": 0.083, "formation_energy_eV_per_atom": -2.976, "structure_is_from": "the Materials Project"}], "energy_above_that_mixture_meV_per_atom": 49}, "notes_on_the_results": {"notes": ["Through its 8 to 9 O, each Sr shares faces with 0 to 5 Sr, edges with 4 to 10 Sr and 2 to 4 B, and corners with 4 to 8 Sr and 0 to 4 B. Through its 3 O, each B shares edges with 5 Sr, and corners with 3 Sr.", "No moments survive from a start with parallel spins.", "The band gap is direct, at the zone-boundary point k = (0, 1, 0). The valence bands are as high at Γ, to within 0.01 eV. Here k is in the reciprocal axes of the conventional cell."]}, "run_times": {"relaxation_and_ground_state": ["The learned potential PET-MAD, first guess at the structure, which DFT may not use (48 atoms): 13 s on 4 vCPUs (Intel Xeon).", "r²SCAN single point, 2 runs (48 atoms): 15 s (16 k-points, spin-polarised) and 23 s (64 k-points) on 16 vCPUs (AMD EPYC).", "r²SCAN relaxation (48 atoms, 16 k-points, 6 steps): 19 s on 16 vCPUs (AMD EPYC).", "r²SCAN single point with band energies, 2 runs (48 atoms, 16 k-points): 21 s (bands at 21 k-points) and 31 s (bands at 60 k-points) on 16 vCPUs (AMD EPYC).", "Together these used 30 vCPU-minutes."]}}